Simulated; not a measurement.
{"formula": "RaSrBr4", "space_group": "R-3m", "property": "refractive index and optical absorption", "method": {"name": "r²SCAN+rVV10 by independent particles, moved to HSE06's gap, without excitons, local fields, phonons or spin–orbit coupling", "program": "dft", "known_error": "In our tests on 54 crystals with direct gaps over 1.2 eV, it missed the refractive index measured below the gap by 3% on average, while Abbe numbers were about a quarter too high, and absorption near the edge was often only half the measured."}, "notes": ["The onsets rest on HSE06's gap, which is too narrow in such halides, and leave out excitons, which lower a real edge and so take back part of that error. In our tests on five, that gap lay from 1.5 eV under the measured edge of absorption to 0.3 above it.", "The remaining notes are on the crystal's structure and ground state.", "Nearly all the compounds of Ra from which the hull is built are copies of like elements' compounds, so a missing competing phase is likelier than usual.", "The gap of a halide in r²SCAN+rVV10 is typically 25 to 35% too narrow, by our tests."], "caution": "Some of these results are doubtful; see the notes after them.", "structure": {"cell": {"a": 5.391, "c": 26.189}, "sites": [["Ra", "3a", 0, 0, 0], ["Sr", "3b", 0, 0, 0.5], ["Br", "6c", 0, 0, 0.1302], ["Br", "6c", 0, 0, 0.3802]], "relaxed_in": "r²SCAN+rVV10", "starting_structure": "a guess, made by putting other elements into another crystal's structure, with its cell estimated from like compounds, by learned potentials and a fit to DFT's volumes"}, "values": {"refractive_index_at_long_wavelengths": 1.79, "electronic_permittivity": 3.2, "refractive_index_at_589_nm": 1.82, "birefringence_at_long_wavelengths": 0.001, "birefringence_at_589_nm": 0.001, "abbe_number": 36, "onset_of_direct_absorption_at_1_per_μm_eV": 5.66, "onset_above_band_gap_eV": 0.36, "onset_of_direct_absorption_at_10_per_μm_eV": 6.29, "direct_absorption_at_589_nm_per_μm": 0, "efficiency_of_an_ideal_solar_cell_0.5_μm_thick_by_direct_absorption_percent": 0.0}, "ground_state": {"method": "r²SCAN+rVV10", "program": "dft", "energy_above_hull_meV_per_atom": 36, "magnetic_order": "none"}, "notes_on_the_results": {"notes": ["Every transition is moved up by 0.65 eV, which makes the least direct gap 5.64 eV, as in HSE06. The band gap in HSE06 is 5.30 eV, and without phonons nothing is absorbed between the two.", "The transition across r²SCAN+rVV10's least direct gap, at Γ, is allowed: its Kane energy 2|p|²/m is 9.23 eV, as a mean over polarisations (9.1 across c and 9.5 along c). That is summed over the 3 transitions within about 0.03 eV of the lowest.", "The polarisations' onsets lie close together: their spread, from where one reaches 1 per μm to where all do, is 0.02 eV.", "Up to 13 eV, the mean ε₂, smoothed by 0.1 eV, has peaks of 7.6 at 7.7 eV and 4.6 at 10.1 eV.", "Spin–orbit coupling, which is left out, narrows the least direct gap by 0.19 eV, and may move the onsets by as much."]}, "run_times": {"this_property": ["HSE06 single point with band energies (6 atoms, 36 k-points, bands at 2 k-points): 16 s on 16 vCPUs (Intel Xeon).", "r²SCAN+rVV10 single point with independent-particle optics, 2 runs (6 atoms, 108 k-points): 16 s (1 k-point for the optics, 31 empty bands) and 3.4 min (48 empty bands, k·p interpolation between the k-points) on 4 vCPUs (AMD EPYC).", "Together these used 19 vCPU-minutes."]}}